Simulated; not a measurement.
{"title": "The residual resistivity of NiSi (MnP type) with Cu on sites of Ni, 3.1 for each 100 of all its sites, which is 6% of its Ni sites", "composition, at.%": {"Ni": 46.9, "Si": 50.0, "Cu": 3.1}, "the perfect crystal": "NiSi (MnP type), Pnma (62)", "series": ["The residual resistivity of NiSi (MnP type) with Cu on sites of Ni", "The residual resistivity of NiSi (MnP type) with defects, about 3 for each 100 of all the crystal's sites", "The residual resistivity of silicides with Cu on sites of the other element, about 3 for each 100 of all the crystal's sites"], "method": "The Kubo–Greenwood formula, summed by our own script on the levels and velocities of plane-wave PAW DFT in VASP 6.6.1, in r²SCAN, PBEsol and LDA, all on structures that PBEsol relaxed at 400 eV on 2×2×2 k-points. Each method has one self-consistent run on each cell, on 8 other inequivalent k-points, at 400 eV, with a Gaussian smearing of 0.1 eV and the PBE PAW datasets Si, Ni and Cu. These cells have no spin, since PBEsol, begun with parallel moments, had kept none over 0.15 μB by the end of its relaxation, though its iterations can lose weak ones. A periodic cell conducts perfectly by itself, so each one's conductivity, as a mean over directions, was summed with an added scattering rate η of 0.1 to 0.5 eV (a Lorentzian's half width), and fitted to 1/(ρ + aη) + cη. The result is the cells' mean ρ, and the extrapolation is our own. The atoms are at rest, so it leaves out phonons, as well as grain boundaries, surfaces, spin–orbit coupling and localisation beyond the cell.", "structures found by": "Three supercells of different shapes each had 96 Ni and 96 Si sites. In each, 6 random Ni atoms were replaced by Cu. Each cell was shaken and relaxed on the learned potential PET-MAD, and PBEsol then relaxed its atoms and its cell. The disorder is frozen in, and wasn't annealed. We didn't calculate whether the crystal would hold so much, or would hold it in this form, so a real film may instead have other defects, clusters or a second phase.", "our tests": "We compared about 680 of our results with about 3 defects for each 100 sites, in PBEsol, with the dilute limit by another method and program, which they needn't match exactly. In hosts with ample carriers, about 530 defects with no spin gave a median of 0.99 times that limit, with four fifths between 0.78 and 1.22 times, and all between 0.3 and 2.5. Another 70 weak scatterers, whose limit is under 5 µΩ·cm, gave 0.8 to 2.3 times, and 34 that were run with spin 0.2 to 1.9. In semimetals and other hosts with few carriers, 46 gave 0.1 to 3.3 times. That leaves out the cases that we call unresolved and ten whose guests lay in another place, and no larger amount was compared. The functionals share these errors, so their spread is no bound on them.", "lab check": "This method narrowly passed its lab check on crystals. r²SCAN (or PBEsol, for three with moments) was off by a factor of 1.32 on average, where our limit for passing is 1.35, against the measured residual resistivities of 21 crystals with 2 to 26% of vacancies or solutes. It gave 0.6 to 1.3 times the measured value, but 3.5 times for one nitride whose perfect crystal is unstable. It put in the right order all ten pairs that differ only in amount, and whose measured values differ by over 20%. None had interstitials or exchanged atoms, and none was of NiAl, TiN, Ru, Mo, Rh or Ir.", "doubts": ["The perfect crystal should give zero, but gives 0.92 µΩ·cm in r²SCAN, 0.95 µΩ·cm in PBEsol and 0.94 µΩ·cm in LDA, as the fit can take low transitions between a crystal's own bands for scattering. This value may be too high by about as much.", "Some of these results are doubtful; see the notes after them."], "the methods' range, as % of their mean": 5, "each element's rough share of the states at the Fermi level within the atoms' spheres, in r²SCAN, %": {"Ni": 77, "Si": 20, "Cu": 3}, "the first cell": {"vectors, Å": [[-0.004, 6.774, -11.027], [-10.186, -6.767, -5.513], [-10.181, 6.767, 5.505]], "atoms, Å": [["Si", -14.36, 0.84, -5.03], ["Si", -13.63, 2.54, -2.28], ["Si", -11.09, 2.54, -0.5], ["Si", -11.82, 0.85, -3.25], ["Si", -14.37, 0.85, 0.47], ["Si", -13.6, 9.27, -7.81], ["Si", -11.1, 9.32, -6.01], ["Si", -11.83, 7.62, -8.76], ["Si", -14.37, 4.24, -10.54], ["Si", -13.65, 5.92, -7.79], ["Si", -11.1, 5.94, -6.0], ["Si", -11.84, 4.24, -8.76], ["Si", -14.36, 4.21, -5.03], ["Si", -13.62, 5.91, -2.28], ["Si", -11.09, 5.93, -0.49], ["Si", -11.82, 4.22, -3.25], ["Si", -14.36, 4.23, 0.46], ["Si", -3.4, -0.79, -2.3], ["Si", -11.11, 12.7, -6.02], ["Si", -11.83, 4.23, 2.26], ["Si", -14.37, 7.62, -5.02], ["Si", -3.45, 2.54, -7.78], ["Si", -11.09, 9.3, -0.49], ["Si", -11.83, 7.62, -3.25], ["Si", -9.28, -2.54, -5.03], ["Si", -8.54, -0.85, -2.27], ["Si", -6.02, 5.96, -11.47], ["Si", -6.78, -2.53, -3.3], ["Si", -9.37, 0.81, -10.52], ["Si", -8.58, 2.55, -7.73], ["Si", -5.95, 2.54, -6.03], ["Si", -6.72, 0.82, -8.71], ["Si", -9.33, 0.81, -5.05], ["Si", -8.57, 2.54, -2.23], ["Si", -5.99, 2.54, -0.48], ["Si", -6.71, 0.82, -3.21], ["Si", -9.29, 0.85, 0.47], ["Si", -8.56, 9.34, -7.83], ["Si", -5.96, 9.35, -5.98], ["Si", -6.72, 7.62, -8.81], ["Si", -9.33, 4.28, -10.58], ["Si", -8.58, 5.9, -7.81], ["Si", -5.96, 5.89, -5.97], ["Si", -6.72, 4.27, -8.71], ["Si", -9.32, 4.28, -5.05], ["Si", -8.55, 5.93, -2.27], ["Si", -6.0, 5.93, -0.48], ["Si", -6.71, 4.26, -3.2], ["Si", -9.28, 4.23, 0.48], ["Si", -8.54, 5.92, 3.24], ["Si", -16.18, 5.93, -11.53], ["Si", -6.72, 4.24, 2.26], ["Si", -9.32, 7.62, -4.99], ["Si", -8.56, 9.28, -2.31], ["Si", -16.15, 2.49, -5.98], ["Si", -6.73, 7.61, -3.24], ["Si", -9.27, 7.61, 0.47], ["Si", -18.72, 2.54, -2.28], ["Si", -16.18, 2.54, -0.5], ["Si", -16.92, 0.85, -3.24], ["Si", -9.29, 11.0, -5.06], ["Si", -18.77, 5.91, -7.87], ["Si", -16.1, 5.92, -5.96], ["Si", -16.89, 4.23, -8.81], ["Si", -4.19, 0.85, -5.03], ["Si", -3.46, 2.54, -2.28], ["Si", -11.09, -4.23, -6.0], ["Si", -1.63, 0.85, -3.25], ["Si", -4.18, 0.86, 0.49], ["Si", -13.65, 2.54, -13.3], ["Si", -11.09, 2.55, -11.52], ["Si", -11.83, 0.86, -14.26], ["Si", -4.16, 4.24, -10.49], ["Si", -3.45, 5.94, -7.78], ["Si", -11.1, -0.85, -11.52], ["Si", -1.66, 4.24, -8.75], ["Si", -4.18, 4.22, -5.01], ["Si", -13.62, -0.85, -7.79], ["Si", -11.1, -0.86, -6.01], ["Si", -11.83, -2.55, -8.75], ["Si", -14.37, -2.53, -5.03], ["Si", -13.63, -0.84, -2.28], ["Si", -11.12, 5.94, -11.53], ["Si", -11.84, -2.54, -3.24], ["Si", -14.37, 0.85, -10.55], ["Si", -13.63, 2.54, -7.79], ["Si", -11.09, 2.54, -6.0], ["Si", -11.83, 0.86, -8.76], ["Si", -9.29, -5.93, -5.04], ["Si", -8.57, 2.57, -13.34], ["Si", -5.94, 2.57, -11.5], ["Si", -16.89, 7.62, -8.82], ["Si", -9.32, -2.54, -10.5], ["Si", -8.55, -0.85, -7.78], ["Si", -6.0, -0.85, -5.99], ["Si", -16.92, 4.23, -3.24], ["Ni", -15.23, 0.85, -1.73], ["Ni", -12.77, 2.54, -4.49], ["Ni", -10.21, 2.54, -3.8], ["Ni", -12.68, 0.85, -1.04], ["Ni", -15.24, 7.63, -7.24], ["Ni", -12.78, 2.53, 1.02], ["Ni", -10.25, 2.54, 1.71], ["Ni", -12.68, 7.61, -6.54], ["Ni", -15.24, 4.21, -7.24], ["Ni", -12.79, 5.93, -10.0], ["Ni", -10.26, 5.94, -9.31], ["Ni", -12.68, 4.23, -6.55], ["Ni", -15.22, 4.22, -1.73], ["Ni", -12.78, 5.92, -4.49], ["Ni", -10.25, 5.93, -3.78], ["Ni", -12.67, 4.23, -1.04], ["Ni", -12.77, 5.93, 1.01], ["Ni", -10.23, 5.92, 1.72], ["Ni", -12.7, 11.01, -6.57], ["Ni", -5.03, 0.83, -7.24], ["Ni", -12.78, 9.3, -4.49], ["Ni", -10.25, 9.33, -3.8], ["Ni", -12.68, 7.61, -1.04], ["Ni", -10.15, 4.24, -12.76], ["Ni", -7.69, -0.81, -4.49], ["Ni", -5.13, -0.85, -3.79], ["Ni", -7.59, 4.22, -12.07], ["Ni", -10.14, 0.84, -7.25], ["Ni", -5.16, 2.54, -9.29], ["Ni", -7.59, 0.85, -6.54], ["Ni", -10.14, 0.84, -1.74], ["Ni", -5.16, 2.54, -3.79], ["Ni", -7.59, 0.85, -1.02], ["Ni", -10.12, 7.63, -7.24], ["Ni", -7.69, 2.55, 1.02], ["Ni", -5.14, 2.55, 1.73], ["Ni", -10.15, 4.24, -7.25], ["Ni", -7.71, 5.9, -9.99], ["Ni", -5.13, 5.94, -9.29], ["Ni", -7.59, 4.25, -6.53], ["Ni", -10.14, 4.24, -1.73], ["Ni", -7.68, 5.92, -4.48], ["Ni", -5.13, 5.93, -3.78], ["Ni", -7.59, 4.24, -1.03], ["Ni", -10.15, 11.01, -7.26], ["Ni", -7.68, 5.93, 1.02], ["Ni", -15.32, -0.84, -3.79], ["Ni", -7.59, 10.98, -6.56], ["Ni", -10.14, 7.62, -1.73], ["Ni", -7.69, 9.3, -4.5], ["Ni", -15.32, 2.53, -9.3], ["Ni", -7.59, 7.63, -1.04], ["Ni", -10.13, 7.61, 3.77], ["Ni", -17.87, 2.54, -4.49], ["Ni", -15.32, 2.53, -3.79], ["Ni", -17.77, 0.84, -1.04], ["Ni", -10.13, 10.99, -1.73], ["Ni", -17.88, 5.92, -10.03], ["Ni", -15.32, 5.93, -9.3], ["Ni", -5.03, 0.83, -1.71], ["Ni", -2.59, 2.54, -4.48], ["Ni", -10.23, -4.24, -9.29], ["Ni", -2.49, 0.87, -1.03], ["Ni", -5.07, 7.62, -7.23], ["Ni", -12.78, -4.22, -4.48], ["Ni", -10.25, -4.23, -3.8], ["Ni", -12.68, 0.86, -12.06], ["Ni", -5.02, 4.24, -7.24], ["Ni", -2.6, 5.94, -10.0], ["Ni", -10.27, -0.84, -14.84], ["Ni", -2.5, 4.23, -6.54], ["Ni", -5.03, 4.23, -1.72], ["Ni", -12.78, -0.84, -10.0], ["Ni", -10.25, -0.86, -9.28], ["Ni", -12.68, -2.54, -6.54], ["Ni", -15.22, 4.25, -12.76], ["Ni", -12.78, -0.85, -4.49], ["Ni", -10.24, -0.86, -3.79], ["Ni", -12.69, 4.24, -12.06], ["Ni", -15.22, 0.83, -7.25], ["Ni", -12.78, 2.54, -10.0], ["Ni", -10.22, 2.56, -9.31], ["Ni", -12.68, 0.85, -6.55], ["Ni", -10.13, 0.85, -12.75], ["Ni", -7.7, -4.24, -4.5], ["Ni", -15.32, 2.56, 1.72], ["Ni", -10.14, -2.55, -7.24], ["Ni", -7.68, -0.83, -9.99], ["Ni", -15.31, 5.91, -3.78], ["Ni", -7.59, -2.53, -6.54], ["Cu", -5.02, 4.27, -12.81], ["Cu", -7.72, 2.55, -10.02], ["Cu", -7.7, 2.54, -4.52], ["Cu", -7.58, 7.62, -6.51], ["Cu", -17.76, 4.25, -6.52], ["Cu", -7.59, 0.83, -12.03]]}, "notes_on_the_results": {"doubts": ["In r²SCAN, PBEsol and LDA a higher range of η moves the value by over 20%."]}, "run_times": ["relaxations with the learned potential PET-MAD, and not DFT, 4 runs (192 atoms): 34 to 36 s each on 4 vCPUs (AMD EPYC).", "PBEsol test for moments, in VASP, 4 runs (192 atoms): 892 to 1,953 s each on 32 vCPUs (AMD EPYC, Intel Xeon).", "PBEsol relaxation, in VASP, 4 runs (192 atoms): 1,299 to 3,274 s each on 32 vCPUs (AMD EPYC).", "r²SCAN single point with optical matrix elements, in VASP, 6 runs (192 atoms): 1,381 to 2,333 s each on 32 vCPUs (AMD EPYC, Intel Xeon).", "PBEsol single point with optical matrix elements, in VASP, 6 runs (192 atoms): 1,241 to 1,924 s each on 32 vCPUs (AMD EPYC, Intel Xeon).", "LDA single point with optical matrix elements, in VASP, 6 runs (192 atoms): 884 to 2,648 s each on 32 vCPUs (AMD EPYC, Intel Xeon)."]}